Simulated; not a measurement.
{"series": "on β-Si₃N₄(0001) with 6.0 NH₂ and 6.0 NH per nm²: NH₃ replaces one NMe₂ of grafted Ta(NMe₂)₅ after another", "what_changes": "the number of ligands already replaced", "about": "These values are gathered from the members' own records, and the series may have further members that aren't given here. A pair of members is compared in the methods that have both. The methods disagree on it if two put it in opposite orders, each by more than any stated margin, and it's otherwise too close to tell if one is within that margin. Signs are counted likewise. A percentage is null where the mean size is within the margin. Agreement between methods doesn't show that they're right.", "quantities": [{"quantity": "the barrier from the lowest earlier minimum on the surface to the saddle, in eV", "methods_and_checks": ["Plane-wave PAW DFT on slabs in VASP 6.6.1, with no zero-point terms. A learned potential proposed the structures, r²SCAN+rVV10 converged them, and any other method is a single point on those. This sort of step missed our check against measurements. Against 4 measured apparent activation energies, of silanes with silica's OH and of water with Al–CH₃, with zero-point terms added, r²SCAN+rVV10 was off by 0.27 eV on average (31% of their mean size), and too low in 2. On the same structures the error was 0.26 eV (30%) in HSE06-D3(BJ), 0.28 eV (33%) in rev-vdW-DF2, 0.48 eV (56%) in RPBE. Of 5 differences over 0.3 eV between those cases, r²SCAN+rVV10 had the right sign in 3, and was off by 0.45 eV (55%) on average. One reference was measured in supercritical CO₂, and one is our slope through two measured rates. No barrier of a metal precursor, or on a nitride, was checked. As a rough test of energies, one molecule's ligand exchanges in r²SCAN+rVV10 released this share of a whole cycle's measured heat, which includes the film's condensation: 72% for Al₂O₃. These checks, and any counts of repeated searches, are from calculations in our DFT code, another code. On our DFT code's structures for 81 cases, VASP's barriers and energies differed from that code's by a mean 0.016 eV in r²SCAN+rVV10 (1.4% of their mean size), by 0.009 eV or less in HSE06-D3(BJ) and RPBE (under 1%), and by 0.031 eV in rev-vdW-DF2 (3%). In the 38 quickest of 64 cases that were repeated whole, r²SCAN+rVV10's values differed by a median 0.013 eV (1%). But three of those searches ended with another path or site, and had values up to fourfold, or 1.5 eV, apart. RPBE has no dispersion term, so can put a state that dispersion binds, as it does a large adsorbed molecule, far too high. The methods' agreement is therefore also counted without it. A value “on a cluster” is a hybrid's on the slab, corrected to the named method on a cluster that is cut from it, and so isn't independent of that hybrid's."], "members": [{"member": "1", "r²SCAN+rVV10": 0.83, "HSE06-D3(BJ)": 0.85, "rev-vdW-DF2": 0.8, "RPBE": 1.0, "ωB97M-V on a cluster": 0.92}, {"member": "2", "note": "Its own record lists a doubt.", "r²SCAN+rVV10": 0.84, "HSE06-D3(BJ)": 0.92, "rev-vdW-DF2": 0.86, "RPBE": 1.21, "ωB97M-V on a cluster": 0.93}], "agreement": {"margin": 0.03, "all methods but RPBE and ωB97M-V on a cluster": {"on_each_member's_sign": {"agree": 2, "disagree": 0}, "on_each_pair's_order": {"agree": 0, "disagree": 0, "too_close_to_tell": 1}}, "all methods": {"on_each_member's_sign": {"agree": 2, "disagree": 0}, "on_each_pair's_order": {"agree": 0, "disagree": 0, "too_close_to_tell": 1}}, "HSE06-D3(BJ) against r²SCAN+rVV10": {"on_each_member's_sign": {"agree": 2, "disagree": 0}, "on_each_pair's_order": {"agree": 0, "disagree": 0, "too_close_to_tell": 1}, "mean_difference": 0.05, "mean_absolute_difference_as_percent_of_the_mean_size": 6.0, "mean_absolute_difference_in_changes_between_members_as_percent_of_their_mean_size": null}, "rev-vdW-DF2 against r²SCAN+rVV10": {"on_each_member's_sign": {"agree": 2, "disagree": 0}, "on_each_pair's_order": {"agree": 0, "disagree": 0, "too_close_to_tell": 1}, "mean_difference": -0.005, "mean_absolute_difference_as_percent_of_the_mean_size": 3.0, "mean_absolute_difference_in_changes_between_members_as_percent_of_their_mean_size": null}, "RPBE against r²SCAN+rVV10": {"on_each_member's_sign": {"agree": 2, "disagree": 0}, "on_each_pair's_order": {"agree": 0, "disagree": 0, "too_close_to_tell": 1}, "mean_difference": 0.27, "mean_absolute_difference_as_percent_of_the_mean_size": 32.3, "mean_absolute_difference_in_changes_between_members_as_percent_of_their_mean_size": null}, "ωB97M-V on a cluster against r²SCAN+rVV10": {"on_each_member's_sign": {"agree": 2, "disagree": 0}, "on_each_pair's_order": {"agree": 0, "disagree": 0, "too_close_to_tell": 1}, "mean_difference": 0.09, "mean_absolute_difference_as_percent_of_the_mean_size": 10.8, "mean_absolute_difference_in_changes_between_members_as_percent_of_their_mean_size": null}}}, {"quantity": "the largest rise on the whole way from the reactants to the products, any desorption included, in eV", "methods_and_checks": ["Plane-wave PAW DFT on slabs in VASP 6.6.1, with no zero-point terms. A learned potential proposed the structures, r²SCAN+rVV10 converged them, and any other method is a single point on those. This sort of step missed our check against measurements. Against 4 measured apparent activation energies, of silanes with silica's OH and of water with Al–CH₃, with zero-point terms added, r²SCAN+rVV10 was off by 0.27 eV on average (31% of their mean size), and too low in 2. On the same structures the error was 0.26 eV (30%) in HSE06-D3(BJ), 0.28 eV (33%) in rev-vdW-DF2, 0.48 eV (56%) in RPBE. Of 5 differences over 0.3 eV between those cases, r²SCAN+rVV10 had the right sign in 3, and was off by 0.45 eV (55%) on average. One reference was measured in supercritical CO₂, and one is our slope through two measured rates. No barrier of a metal precursor, or on a nitride, was checked. As a rough test of energies, one molecule's ligand exchanges in r²SCAN+rVV10 released this share of a whole cycle's measured heat, which includes the film's condensation: 72% for Al₂O₃. These checks, and any counts of repeated searches, are from calculations in our DFT code, another code. On our DFT code's structures for 81 cases, VASP's barriers and energies differed from that code's by a mean 0.016 eV in r²SCAN+rVV10 (1.4% of their mean size), by 0.009 eV or less in HSE06-D3(BJ) and RPBE (under 1%), and by 0.031 eV in rev-vdW-DF2 (3%). In the 38 quickest of 64 cases that were repeated whole, r²SCAN+rVV10's values differed by a median 0.013 eV (1%). But three of those searches ended with another path or site, and had values up to fourfold, or 1.5 eV, apart. RPBE has no dispersion term, so can put a state that dispersion binds, as it does a large adsorbed molecule, far too high. The methods' agreement is therefore also counted without it. A value “on a cluster” is a hybrid's on the slab, corrected to the named method on a cluster that is cut from it, and so isn't independent of that hybrid's."], "members": [{"member": "1", "r²SCAN+rVV10": 0.83, "HSE06-D3(BJ)": 0.85, "rev-vdW-DF2": 0.8, "RPBE": 1.18, "ωB97M-V on a cluster": 0.92}, {"member": "2", "note": "Its own record lists a doubt.", "r²SCAN+rVV10": 0.84, "HSE06-D3(BJ)": 0.92, "rev-vdW-DF2": 0.86, "RPBE": 1.21, "ωB97M-V on a cluster": 0.93}], "agreement": {"margin": 0.03, "all methods but RPBE and ωB97M-V on a cluster": {"on_each_member's_sign": {"agree": 2, "disagree": 0}, "on_each_pair's_order": {"agree": 0, "disagree": 0, "too_close_to_tell": 1}}, "all methods": {"on_each_member's_sign": {"agree": 2, "disagree": 0}, "on_each_pair's_order": {"agree": 0, "disagree": 0, "too_close_to_tell": 1}}, "HSE06-D3(BJ) against r²SCAN+rVV10": {"on_each_member's_sign": {"agree": 2, "disagree": 0}, "on_each_pair's_order": {"agree": 0, "disagree": 0, "too_close_to_tell": 1}, "mean_difference": 0.05, "mean_absolute_difference_as_percent_of_the_mean_size": 6.0, "mean_absolute_difference_in_changes_between_members_as_percent_of_their_mean_size": null}, "rev-vdW-DF2 against r²SCAN+rVV10": {"on_each_member's_sign": {"agree": 2, "disagree": 0}, "on_each_pair's_order": {"agree": 0, "disagree": 0, "too_close_to_tell": 1}, "mean_difference": -0.005, "mean_absolute_difference_as_percent_of_the_mean_size": 3.0, "mean_absolute_difference_in_changes_between_members_as_percent_of_their_mean_size": null}, "RPBE against r²SCAN+rVV10": {"on_each_member's_sign": {"agree": 2, "disagree": 0}, "on_each_pair's_order": {"agree": 0, "disagree": 0, "too_close_to_tell": 1}, "mean_difference": 0.36, "mean_absolute_difference_as_percent_of_the_mean_size": 43.1, "mean_absolute_difference_in_changes_between_members_as_percent_of_their_mean_size": null}, "ωB97M-V on a cluster against r²SCAN+rVV10": {"on_each_member's_sign": {"agree": 2, "disagree": 0}, "on_each_pair's_order": {"agree": 0, "disagree": 0, "too_close_to_tell": 1}, "mean_difference": 0.09, "mean_absolute_difference_as_percent_of_the_mean_size": 10.8, "mean_absolute_difference_in_changes_between_members_as_percent_of_their_mean_size": null}}}, {"quantity": "the saddle's energy from the gas, in eV", "methods_and_checks": ["Plane-wave PAW DFT on slabs in VASP 6.6.1, with no zero-point terms. A learned potential proposed the structures, r²SCAN+rVV10 converged them, and any other method is a single point on those. This sort of step missed our check against measurements. Against 4 measured apparent activation energies, of silanes with silica's OH and of water with Al–CH₃, with zero-point terms added, r²SCAN+rVV10 was off by 0.27 eV on average (31% of their mean size), and too low in 2. On the same structures the error was 0.26 eV (30%) in HSE06-D3(BJ), 0.28 eV (33%) in rev-vdW-DF2, 0.48 eV (56%) in RPBE. Of 5 differences over 0.3 eV between those cases, r²SCAN+rVV10 had the right sign in 3, and was off by 0.45 eV (55%) on average. One reference was measured in supercritical CO₂, and one is our slope through two measured rates. No barrier of a metal precursor, or on a nitride, was checked. As a rough test of energies, one molecule's ligand exchanges in r²SCAN+rVV10 released this share of a whole cycle's measured heat, which includes the film's condensation: 72% for Al₂O₃. These checks, and any counts of repeated searches, are from calculations in our DFT code, another code. On our DFT code's structures for 81 cases, VASP's barriers and energies differed from that code's by a mean 0.016 eV in r²SCAN+rVV10 (1.4% of their mean size), by 0.009 eV or less in HSE06-D3(BJ) and RPBE (under 1%), and by 0.031 eV in rev-vdW-DF2 (3%). In the 38 quickest of 64 cases that were repeated whole, r²SCAN+rVV10's values differed by a median 0.013 eV (1%). But three of those searches ended with another path or site, and had values up to fourfold, or 1.5 eV, apart. RPBE has no dispersion term, so can put a state that dispersion binds, as it does a large adsorbed molecule, far too high. The methods' agreement is therefore also counted without it. A value “on a cluster” is a hybrid's on the slab, corrected to the named method on a cluster that is cut from it, and so isn't independent of that hybrid's."], "members": [{"member": "1", "r²SCAN+rVV10": 0.34, "HSE06-D3(BJ)": 0.45, "rev-vdW-DF2": 0.41, "RPBE": 1.18, "ωB97M-V on a cluster": 0.47}, {"member": "2", "note": "Its own record lists a doubt.", "r²SCAN+rVV10": 0.39, "HSE06-D3(BJ)": 0.48, "rev-vdW-DF2": 0.44, "RPBE": 1.14, "ωB97M-V on a cluster": 0.51}], "agreement": {"margin": 0.03, "all methods but RPBE and ωB97M-V on a cluster": {"on_each_member's_sign": {"agree": 2, "disagree": 0}, "on_each_pair's_order": {"agree": 0, "disagree": 0, "too_close_to_tell": 1}}, "all methods": {"on_each_member's_sign": {"agree": 2, "disagree": 0}, "on_each_pair's_order": {"agree": 0, "disagree": 1}}, "HSE06-D3(BJ) against r²SCAN+rVV10": {"on_each_member's_sign": {"agree": 2, "disagree": 0}, "on_each_pair's_order": {"agree": 0, "disagree": 0, "too_close_to_tell": 1}, "mean_difference": 0.1, "mean_absolute_difference_as_percent_of_the_mean_size": 27.4, "mean_absolute_difference_in_changes_between_members_as_percent_of_their_mean_size": 40.0}, "rev-vdW-DF2 against r²SCAN+rVV10": {"on_each_member's_sign": {"agree": 2, "disagree": 0}, "on_each_pair's_order": {"agree": 0, "disagree": 0, "too_close_to_tell": 1}, "mean_difference": 0.06, "mean_absolute_difference_as_percent_of_the_mean_size": 16.4, "mean_absolute_difference_in_changes_between_members_as_percent_of_their_mean_size": 40.0}, "RPBE against r²SCAN+rVV10": {"on_each_member's_sign": {"agree": 2, "disagree": 0}, "on_each_pair's_order": {"agree": 0, "disagree": 1}, "mean_difference": 0.795, "mean_absolute_difference_as_percent_of_the_mean_size": 217.8, "mean_absolute_difference_in_changes_between_members_as_percent_of_their_mean_size": 180.0}, "ωB97M-V on a cluster against r²SCAN+rVV10": {"on_each_member's_sign": {"agree": 2, "disagree": 0}, "on_each_pair's_order": {"agree": 1, "disagree": 0}, "mean_difference": 0.125, "mean_absolute_difference_as_percent_of_the_mean_size": 34.2, "mean_absolute_difference_in_changes_between_members_as_percent_of_their_mean_size": 20.0}}}, {"quantity": "the adsorption energy, in eV", "methods_and_checks": ["Plane-wave PAW DFT on slabs in VASP 6.6.1, with no zero-point terms. A learned potential proposed the structures, r²SCAN+rVV10 converged them, and any other method is a single point on those. This sort of step missed our check against measurements. Against 4 measured apparent activation energies, of silanes with silica's OH and of water with Al–CH₃, with zero-point terms added, r²SCAN+rVV10 was off by 0.27 eV on average (31% of their mean size), and too low in 2. On the same structures the error was 0.26 eV (30%) in HSE06-D3(BJ), 0.28 eV (33%) in rev-vdW-DF2, 0.48 eV (56%) in RPBE. Of 5 differences over 0.3 eV between those cases, r²SCAN+rVV10 had the right sign in 3, and was off by 0.45 eV (55%) on average. One reference was measured in supercritical CO₂, and one is our slope through two measured rates. No barrier of a metal precursor, or on a nitride, was checked. As a rough test of energies, one molecule's ligand exchanges in r²SCAN+rVV10 released this share of a whole cycle's measured heat, which includes the film's condensation: 72% for Al₂O₃. These checks, and any counts of repeated searches, are from calculations in our DFT code, another code. On our DFT code's structures for 81 cases, VASP's barriers and energies differed from that code's by a mean 0.016 eV in r²SCAN+rVV10 (1.4% of their mean size), by 0.009 eV or less in HSE06-D3(BJ) and RPBE (under 1%), and by 0.031 eV in rev-vdW-DF2 (3%). In the 38 quickest of 64 cases that were repeated whole, r²SCAN+rVV10's values differed by a median 0.013 eV (1%). But three of those searches ended with another path or site, and had values up to fourfold, or 1.5 eV, apart. RPBE has no dispersion term, so can put a state that dispersion binds, as it does a large adsorbed molecule, far too high. The methods' agreement is therefore also counted without it. A value “on a cluster” is a hybrid's on the slab, corrected to the named method on a cluster that is cut from it, and so isn't independent of that hybrid's."], "members": [{"member": "1", "r²SCAN+rVV10": -0.49, "HSE06-D3(BJ)": -0.4, "rev-vdW-DF2": -0.38, "RPBE": 0.18, "ωB97M-V on a cluster": -0.45}, {"member": "2", "note": "Its own record lists a doubt.", "r²SCAN+rVV10": -0.45, "HSE06-D3(BJ)": -0.44, "rev-vdW-DF2": -0.41, "RPBE": -0.06, "ωB97M-V on a cluster": -0.42}], "agreement": {"margin": 0.03, "all methods but RPBE and ωB97M-V on a cluster": {"on_each_member's_sign": {"agree": 2, "disagree": 0}, "on_each_pair's_order": {"agree": 0, "disagree": 1}}, "all methods": {"on_each_member's_sign": {"agree": 1, "disagree": 1}, "on_each_pair's_order": {"agree": 0, "disagree": 1}}, "HSE06-D3(BJ) against r²SCAN+rVV10": {"on_each_member's_sign": {"agree": 2, "disagree": 0}, "on_each_pair's_order": {"agree": 0, "disagree": 1}, "mean_difference": 0.05, "mean_absolute_difference_as_percent_of_the_mean_size": 10.6, "mean_absolute_difference_in_changes_between_members_as_percent_of_their_mean_size": 200.0}, "rev-vdW-DF2 against r²SCAN+rVV10": {"on_each_member's_sign": {"agree": 2, "disagree": 0}, "on_each_pair's_order": {"agree": 0, "disagree": 0, "too_close_to_tell": 1}, "mean_difference": 0.075, "mean_absolute_difference_as_percent_of_the_mean_size": 16.0, "mean_absolute_difference_in_changes_between_members_as_percent_of_their_mean_size": 175.0}, "RPBE against r²SCAN+rVV10": {"on_each_member's_sign": {"agree": 1, "disagree": 1}, "on_each_pair's_order": {"agree": 0, "disagree": 1}, "mean_difference": 0.53, "mean_absolute_difference_as_percent_of_the_mean_size": 112.8, "mean_absolute_difference_in_changes_between_members_as_percent_of_their_mean_size": 700.0}, "ωB97M-V on a cluster against r²SCAN+rVV10": {"on_each_member's_sign": {"agree": 2, "disagree": 0}, "on_each_pair's_order": {"agree": 0, "disagree": 0, "too_close_to_tell": 1}, "mean_difference": 0.035, "mean_absolute_difference_as_percent_of_the_mean_size": 7.4, "mean_absolute_difference_in_changes_between_members_as_percent_of_their_mean_size": 25.0}}}, {"quantity": "the reaction energy, in eV", "methods_and_checks": ["Plane-wave PAW DFT on slabs in VASP 6.6.1, with no zero-point terms. A learned potential proposed the structures, r²SCAN+rVV10 converged them, and any other method is a single point on those. This sort of step missed our check against measurements. Against 4 measured apparent activation energies, of silanes with silica's OH and of water with Al–CH₃, with zero-point terms added, r²SCAN+rVV10 was off by 0.27 eV on average (31% of their mean size), and too low in 2. On the same structures the error was 0.26 eV (30%) in HSE06-D3(BJ), 0.28 eV (33%) in rev-vdW-DF2, 0.48 eV (56%) in RPBE. Of 5 differences over 0.3 eV between those cases, r²SCAN+rVV10 had the right sign in 3, and was off by 0.45 eV (55%) on average. One reference was measured in supercritical CO₂, and one is our slope through two measured rates. No barrier of a metal precursor, or on a nitride, was checked. As a rough test of energies, one molecule's ligand exchanges in r²SCAN+rVV10 released this share of a whole cycle's measured heat, which includes the film's condensation: 72% for Al₂O₃. These checks, and any counts of repeated searches, are from calculations in our DFT code, another code. On our DFT code's structures for 81 cases, VASP's barriers and energies differed from that code's by a mean 0.016 eV in r²SCAN+rVV10 (1.4% of their mean size), by 0.009 eV or less in HSE06-D3(BJ) and RPBE (under 1%), and by 0.031 eV in rev-vdW-DF2 (3%). In the 38 quickest of 64 cases that were repeated whole, r²SCAN+rVV10's values differed by a median 0.013 eV (1%). But three of those searches ended with another path or site, and had values up to fourfold, or 1.5 eV, apart. RPBE has no dispersion term, so can put a state that dispersion binds, as it does a large adsorbed molecule, far too high. The methods' agreement is therefore also counted without it. A value “on a cluster” is a hybrid's on the slab, corrected to the named method on a cluster that is cut from it, and so isn't independent of that hybrid's."], "members": [{"member": "1", "r²SCAN+rVV10": -0.06, "HSE06-D3(BJ)": -0.1, "rev-vdW-DF2": -0.07, "RPBE": -0.53}, {"member": "2", "note": "Its own record lists a doubt.", "r²SCAN+rVV10": 0.05, "HSE06-D3(BJ)": 0.03, "rev-vdW-DF2": 0.04, "RPBE": -0.31, "ωB97M-V on a cluster": 0.01}], "agreement": {"margin": 0.03, "all methods but RPBE and ωB97M-V on a cluster": {"on_each_member's_sign": {"agree": 1, "disagree": 0, "too_close_to_tell": 1}, "on_each_pair's_order": {"agree": 1, "disagree": 0}}, "all methods": {"on_each_member's_sign": {"agree": 1, "disagree": 1}, "on_each_pair's_order": {"agree": 1, "disagree": 0}}, "HSE06-D3(BJ) against r²SCAN+rVV10": {"on_each_member's_sign": {"agree": 1, "disagree": 0, "too_close_to_tell": 1}, "on_each_pair's_order": {"agree": 1, "disagree": 0}, "mean_difference": -0.03, "mean_absolute_difference_as_percent_of_the_mean_size": 54.5, "mean_absolute_difference_in_changes_between_members_as_percent_of_their_mean_size": 18.2}, "rev-vdW-DF2 against r²SCAN+rVV10": {"on_each_member's_sign": {"agree": 2, "disagree": 0}, "on_each_pair's_order": {"agree": 1, "disagree": 0}, "mean_difference": -0.01, "mean_absolute_difference_as_percent_of_the_mean_size": 18.2, "mean_absolute_difference_in_changes_between_members_as_percent_of_their_mean_size": 0.0}, "RPBE against r²SCAN+rVV10": {"on_each_member's_sign": {"agree": 1, "disagree": 1}, "on_each_pair's_order": {"agree": 1, "disagree": 0}, "mean_difference": -0.415, "mean_absolute_difference_as_percent_of_the_mean_size": 754.5, "mean_absolute_difference_in_changes_between_members_as_percent_of_their_mean_size": 100.0}}}]}